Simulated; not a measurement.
{"material": "amorphous Ca₀.₇Nb₀.₃O₁.₄₅ on InGaP₂", "family": "amorphous insulators on silicon, germanium and other cubic channels", "design": {"channel": "InGaP2", "host": "Ca", "guest": "Nb", "share": 0.3, "nitrogen": 0}, "what": "one periodic stack of amorphous Ca₀.₇Nb₀.₃O₁.₄₅ and InGaP₂(001), with two interfaces", "formula": "Ca38Ga24In24Nb16O90P40", "method": "A stack is periodic, with two abrupt interfaces on InGaP₂(001), and has no native oxide, interlayer, hydrogen or fixed charge. Both of the channel's faces end in Ga and In. The insulator has just enough extra anions to take the electrons of the faces' cut bonds. The channel is an unstrained, ordered cell of eight atoms, and not a random alloy. The insulator was melted and quenched between the faces by the learned potential PET-MAD, with every mass set to 25 u, under restraints that keep the channel whole, its back bonds free of anions, the anions apart and the film unpolarised. Then r²SCAN relaxed it for up to about eight steps at one k-point, with the channel's inner planes held, and lined up the two sides by the potentials at their atoms. The insulator's edges are medians over 6 cells of the glass alone, which PET-MAD quenched and r²SCAN relaxed. They are from PBE0 with 1/ε∞ of exact exchange, in one snapshot of PET-MAD's zero-point and 300 K vibrations. The channel's edges are HSE06's at r²SCAN's lattice, with the valence edge raised as spin–orbit coupling raises r²SCAN's. The code is our DFT code, but for the channel's lattice and spin–orbit shift and the glass's ε∞, which are VASP's.", "check_against_measurements": {"summary": "This method failed its check, against internal photoemission from one group on 12 channels and photoemission from seven groups on silicon. Between channels, a change in the insulator's conduction edge over the channel's valence edge was 0.68 eV off (root mean square), where 0.5 was allowed and predicting no change gives 0.70. A change of insulator was 0.69 eV off for electrons, against 0.64, and 0.87 for holes, against 0.92. Without silica, both were about twice as far off as predicting no change. Against internal photoemission, the conduction edges of insulators other than silica lay 0.5 eV too low on silicon, on average, and 0.5 eV too high on germanium. Barriers for holes were 0.7 eV too high on average, and Al₂O₃'s and HfO₂'s on silicon 0.9 to 2.3 eV too high. Nine of the alloy channels weren't compared, SiGe among them. The channel's gap, which the barrier for electrons subtracts, is unchecked, as are the density, the permittivity and the bonds.", "properties": {}}, "caveats": ["The potential feels no long-range field, and it sets where the ions near the interface end up, and so the interface's dipole. Melting eight pairs again in r²SCAN moved their mean barriers by up to 0.7 eV, and the standard errors leave that out.", "A stack has a gap if r²SCAN gives it over 0.3 eV at its one k-point. The others are averaged in, and the mean is unsound if they are the majority.", "By our own rule, a cell is partly crystallised if its cations' strongest Bragg peak is over half a perfect crystal's. Glassy ones have 0.15 to 0.4 of it, and some lie between.", "The hybrid's gaps of these glasses can miss those of real films by about 2 eV either way. Silica's is 9.9 eV against a measured 8.9 (Afanas'ev and Stesmans, 2000)."], "this_stack": {"electron_barrier_ev": 1.597, "hole_barrier_ev": 2.567, "r2scan_gap_at_one_k_point_ev": 1.91}, "mean_of_all_stacks": {"electron_barrier_ev": 1.477, "hole_barrier_ev": 2.686, "percent_with_a_gap": 100.0}, "partly_crystallised": false, "strongest_bragg_peak_of_the_cations": 0.296, "mean_atom_of_the_channel_faces": {"bonds_to_insulator_anions": 2.25, "bonds_to_insulator_cations": 0.125, "bonds_along_the_face": 0.0, "share_with_under_four_bonds": 0.0}, "largest_force_left_ev_angstrom": 0.138, "quench_ps": 13.8, "structure_from_learned_potential": {"lattice_angstrom": [[11.355, 0.0, 0.0], [0.0, 11.355, 0.0], [0.0, 0.0, 34.716]], "sites_fractional": [["Ga", 0.0095, 0.0239, 0.4064], ["In", 0.2413, 0.2456, 0.4171], ["Ga", 0.0288, 0.5507, 0.4149], ["In", 0.2507, 0.7726, 0.4142], ["Ga", 0.4885, 0.9939, 0.4097], ["In", 0.7207, 0.2221, 0.4062], ["Ga", 0.4871, 0.4894, 0.4093], ["In", 0.7968, 0.7948, 0.4052], ["P", 0.1176, 0.3849, 0.3748], ["P", 0.38, 0.13, 0.3708], ["P", 0.12, 0.8869, 0.3683], ["P", 0.3858, 0.6347, 0.3723], ["P", 0.6069, 0.371, 0.3683], ["P", 0.8826, 0.1339, 0.3657], ["P", 0.6157, 0.8735, 0.3691], ["P", 0.8985, 0.6374, 0.3677], ["Ga", 0.0043, 0.2608, 0.3287], ["In", 0.2546, 0.0061, 0.3269], ["Ga", 0.0077, 0.7579, 0.3264], ["In", 0.2521, 0.5016, 0.3299], ["Ga", 0.4956, 0.2467, 0.327], ["In", 0.7494, 0.0003, 0.3265], ["Ga", 0.5028, 0.7494, 0.3279], ["In", 0.7538, 0.5043, 0.3296], ["P", 0.1144, 0.125, 0.2862], ["P", 0.3856, 0.375, 0.2862], ["P", 0.1144, 0.625, 0.2862], ["P", 0.3856, 0.875, 0.2862], ["P", 0.6144, 0.125, 0.2862], ["P", 0.8856, 0.375, 0.2862], ["P", 0.6144, 0.625, 0.2862], ["P", 0.8856, 0.875, 0.2862], ["Ga", 0.0, 0.0, 0.2453], ["In", 0.25, 0.25, 0.2453], ["Ga", 0.0, 0.5, 0.2453], ["In", 0.25, 0.75, 0.2453], ["Ga", 0.5, 0.0, 0.2453], ["In", 0.75, 0.25, 0.2453], ["Ga", 0.5, 0.5, 0.2453], ["In", 0.75, 0.75, 0.2453], ["P", 0.1144, 0.375, 0.2044], ["P", 0.3856, 0.125, 0.2044], ["P", 0.1144, 0.875, 0.2044], ["P", 0.3856, 0.625, 0.2044], ["P", 0.6144, 0.375, 0.2044], ["P", 0.8856, 0.125, 0.2044], ["P", 0.6144, 0.875, 0.2044], ["P", 0.8856, 0.625, 0.2044], ["Ga", 0.0, 0.25, 0.1635], ["In", 0.25, 0.0, 0.1635], ["Ga", 0.0, 0.75, 0.1635], ["In", 0.25, 0.5, 0.1635], ["Ga", 0.5, 0.25, 0.1635], ["In", 0.75, 0.0, 0.1635], ["Ga", 0.5, 0.75, 0.1635], ["In", 0.75, 0.5, 0.1635], ["P", 0.1144, 0.125, 0.1227], ["P", 0.3856, 0.375, 0.1227], ["P", 0.1144, 0.625, 0.1227], ["P", 0.3856, 0.875, 0.1227], ["P", 0.6144, 0.125, 0.1227], ["P", 0.8856, 0.375, 0.1227], ["P", 0.6144, 0.625, 0.1227], ["P", 0.8856, 0.875, 0.1227], ["Ga", 0.0004, 0.0004, 0.0798], ["In", 0.2502, 0.246, 0.0817], ["Ga", 0.9983, 0.5064, 0.0829], ["In", 0.2466, 0.749, 0.0784], ["Ga", 0.5059, 0.9972, 0.0822], ["In", 0.7499, 0.2496, 0.0806], ["Ga", 0.4994, 0.501, 0.0824], ["In", 0.7528, 0.7522, 0.0795], ["P", 0.1154, 0.3845, 0.0446], ["P", 0.3884, 0.1153, 0.0416], ["P", 0.1115, 0.8762, 0.0327], ["P", 0.3911, 0.6223, 0.0386], ["P", 0.6154, 0.3833, 0.0415], ["P", 0.8802, 0.1182, 0.0385], ["P", 0.6243, 0.8861, 0.038], ["P", 0.8968, 0.6308, 0.0383], ["Ga", 0.9698, 0.2833, 0.0086], ["In", 0.2873, 0.9693, 0.9978], ["Ga", 0.994, 0.7513, 0.9875], ["In", 0.2835, 0.4595, 0.003], ["Ga", 0.5057, 0.2448, 0.0048], ["In", 0.7721, 0.976, 0.9873], ["Ga", 0.5133, 0.7516, 0.9999], ["In", 0.7403, 0.5245, 0.0003], ["O", 0.3477, 0.7428, 0.5662], ["O", 0.4648, 0.5572, 0.7378], ["O", 0.5357, 0.5522, 0.8151], ["Ca", 0.7755, 0.8704, 0.6412], ["Ca", 0.9159, 0.6186, 0.5866], ["O", 0.6046, 0.0861, 0.4331], ["Nb", 0.6466, 0.6023, 0.6284], ["O", 0.8416, 0.932, 0.5152], ["O", 0.0924, 0.7299, 0.5616], ["Ca", 0.39, 0.3057, 0.8196], ["O", 0.5211, 0.5117, 0.6043], ["O", 0.7752, 0.2433, 0.4628], ["O", 0.4845, 0.2175, 0.6134], ["O", 0.0482, 0.1209, 0.8795], ["O", 0.5176, 0.1512, 0.8784], ["O", 0.2552, 0.2218, 0.7167], ["O", 0.6499, 0.5035, 0.6726], ["Ca", 0.4839, 0.9925, 0.9258], ["Ca", 0.627, 0.0989, 0.5987], ["Nb", 0.2356, 0.4934, 0.8957], ["Ca", 0.4576, 0.9729, 0.8169], ["Nb", 0.2066, 0.6366, 0.5834], ["O", 0.743, 0.7472, 0.4589], ["O", 0.6163, 0.326, 0.8174], ["O", 0.4328, 0.3904, 0.5173], ["O", 0.0834, 0.4793, 0.8774], ["Ca", 0.3191, 0.8385, 0.5101], ["O", 0.8755, 0.3784, 0.9032], ["Nb", 0.734, 0.815, 0.539], ["Ca", 0.4734, 0.3019, 0.9213], ["Ca", 0.112, 0.5128, 0.7669], ["Ca", 0.8887, 0.999, 0.8821], ["O", 0.9037, 0.0207, 0.652], ["Nb", 0.8894, 0.1814, 0.6546], ["O", 0.6338, 0.6675, 0.9739], ["Nb", 0.7344, 0.7509, 0.927], ["Nb", 0.7797, 0.3673, 0.5577], ["O", 0.6481, 0.6502, 0.8908], ["O", 0.6528, 0.8894, 0.9345], ["Nb", 0.3155, 0.4715, 0.4908], ["Nb", 0.5, 0.0034, 0.6894], ["O", 0.2442, 0.3669, 0.7802], ["O", 0.9824, 0.2949, 0.6876], ["Ca", 0.7925, 0.5822, 0.7074], ["Nb", 0.5829, 0.4888, 0.7693], ["Ca", 0.9827, 0.8043, 0.4856], ["O", 0.0829, 0.5254, 0.6026], ["Ca", 0.7199, 0.6944, 0.8232], ["O", 0.9804, 0.2831, 0.7811], ["O", 0.2452, 0.0126, 0.9408], ["O", 0.0545, 0.278, 0.9642], ["O", 0.679, 0.4418, 0.5235], ["Ca", 0.3936, 0.8203, 0.6226], ["O", 0.0696, 0.7051, 0.9437], ["O", 0.5828, 0.8034, 0.5166], ["Ca", 0.7674, 0.038, 0.468], ["Ca", 0.2298, 0.0429, 0.8695], ["O", 0.0593, 0.1576, 0.5227], ["O", 0.2123, 0.4897, 0.9483], ["O", 0.2907, 0.6414, 0.8843], ["Ca", 0.6356, 0.2042, 0.752], ["Nb", 0.8932, 0.3255, 0.7376], ["O", 0.9021, 0.9281, 0.4327], ["O", 0.3366, 0.3754, 0.8795], ["O", 0.9488, 0.4847, 0.7301], ["O", 0.6083, 0.9615, 0.6519], ["O", 0.4005, 0.3735, 0.6785], ["O", 0.3254, 0.7896, 0.8017], ["O", 0.4041, 0.8413, 0.9716], ["Ca", 0.4946, 0.7459, 0.7628], ["Ca", 0.1209, 0.4189, 0.657], ["O", 0.6732, 0.6987, 0.5799], ["O", 0.7942, 0.171, 0.8669], ["O", 0.2681, 0.6661, 0.6341], ["O", 0.0751, 0.6831, 0.8045], ["O", 0.829, 0.5422, 0.8475], ["Ca", 0.4592, 0.7184, 0.8575], ["O", 0.0806, 0.136, 0.4376], ["O", 0.7745, 0.4676, 0.6003], ["Ca", 0.3949, 0.3631, 0.5829], ["O", 0.122, 0.9544, 0.7884], ["O", 0.8375, 0.7957, 0.8852], ["O", 0.9238, 0.3952, 0.5357], ["O", 0.847, 0.3738, 0.9858], ["O", 0.3608, 0.985, 0.662], ["O", 0.5397, 0.7102, 0.6508], ["O", 0.8039, 0.6741, 0.6467], ["Ca", 0.1713, 0.1563, 0.7736], ["O", 0.2766, 0.515, 0.5523], ["O", 0.6826, 0.6257, 0.7601], ["Nb", 0.1839, 0.0767, 0.4958], ["Ca", 0.4021, 0.5694, 0.6731], ["Ca", 0.5831, 0.3202, 0.6586], ["Ca", 0.979, 0.3078, 0.474], ["Ca", 0.97, 0.2853, 0.8547], ["O", 0.2257, 0.4895, 0.7124], ["O", 0.3696, 0.6332, 0.4874], ["O", 0.5244, 0.1603, 0.6998], ["O", 0.3701, 0.4099, 0.4394], ["O", 0.3131, 0.125, 0.8173], ["O", 0.2856, 0.0247, 0.5324], ["O", 0.3971, 0.3401, 0.9793], ["O", 0.6282, 0.0864, 0.8066], ["Nb", 0.7588, 0.492, 0.8925], ["Ca", 0.4988, 0.62, 0.547], ["O", 0.5789, 0.1743, 0.963], ["O", 0.961, 0.2231, 0.608], ["O", 0.2256, 0.3141, 0.614], ["O", 0.4028, 0.8758, 0.4386], ["O", 0.7461, 0.9291, 0.5809], ["Nb", 0.6436, 0.1932, 0.846], ["Ca", 0.7677, 0.2396, 0.9389], ["O", 0.8127, 0.1897, 0.7183], ["O", 0.1501, 0.918, 0.4798], ["O", 0.5915, 0.5246, 0.4484], ["O", 0.9322, 0.483, 0.4494], ["O", 0.1274, 0.8478, 0.865], ["Ca", 0.3232, 0.1914, 0.6515], ["Ca", 0.9985, 0.4631, 0.9472], ["Ca", 0.5435, 0.7266, 0.455], ["O", 0.8495, 0.8109, 0.9697], ["O", 0.732, 0.3898, 0.7493], ["Ca", 0.1033, 0.3436, 0.5646], ["O", 0.5736, 0.8115, 0.8168], ["O", 0.7371, 0.21, 0.6403], ["O", 0.8229, 0.5836, 0.9354], ["O", 0.7475, 0.2039, 0.5561], ["Ca", 0.5813, 0.3352, 0.4784], ["O", 0.3886, 0.901, 0.8785], ["Ca", 0.9073, 0.0757, 0.5617], ["Ca", 0.2488, 0.8078, 0.9209], ["Nb", 0.328, 0.3628, 0.7288], ["O", 0.8612, 0.062, 0.9434], ["Ca", 0.0028, 0.679, 0.8759], ["O", 0.6429, 0.3757, 0.9007], ["Ca", 0.0625, 0.1034, 0.9439], ["Nb", 0.1665, 0.8186, 0.8123], ["O", 0.1159, 0.6689, 0.4392], ["O", 0.5018, 0.9237, 0.7359], ["Ca", 0.7795, 0.5605, 0.4781], ["O", 0.8479, 0.6959, 0.5288], ["O", 0.169, 0.4027, 0.4924], ["O", 0.4786, 0.3396, 0.7583], ["O", 0.2924, 0.1732, 0.4689]]}, "structure_after_r2scan": {"lattice_angstrom": [[11.355, 0.0, 0.0], [0.0, 11.355, 0.0], [0.0, 0.0, 34.716]], "sites_fractional": [["Ga", 0.0017, 0.0178, 0.4047], ["In", 0.2349, 0.2483, 0.4231], ["Ga", 0.0198, 0.5335, 0.4126], ["In", 0.2317, 0.7755, 0.4197], ["Ga", 0.4792, 0.9914, 0.4109], ["In", 0.7165, 0.2178, 0.4059], ["Ga", 0.4782, 0.4831, 0.4096], ["In", 0.7888, 0.7898, 0.4021], ["P", 0.1166, 0.3779, 0.3736], ["P", 0.3722, 0.1313, 0.3728], ["P", 0.1153, 0.8819, 0.3677], ["P", 0.3763, 0.6349, 0.3746], ["P", 0.6029, 0.3689, 0.3683], ["P", 0.8795, 0.1343, 0.3649], ["P", 0.6084, 0.8732, 0.3687], ["P", 0.8939, 0.6324, 0.366], ["Ga", 0.0045, 0.2598, 0.3282], ["In", 0.253, 0.0044, 0.3278], ["Ga", 0.0051, 0.7542, 0.326], ["In", 0.251, 0.4999, 0.3306], ["Ga", 0.4914, 0.2428, 0.3279], ["In", 0.7467, 0.9979, 0.3266], ["Ga", 0.4967, 0.7446, 0.3286], ["In", 0.7497, 0.5002, 0.3293], ["P", 0.1144, 0.125, 0.2862], ["P", 0.3856, 0.375, 0.2862], ["P", 0.1144, 0.625, 0.2862], ["P", 0.3856, 0.875, 0.2862], ["P", 0.6144, 0.125, 0.2862], ["P", 0.8856, 0.375, 0.2862], ["P", 0.6144, 0.625, 0.2862], ["P", 0.8856, 0.875, 0.2862], ["Ga", 0.0, 0.0, 0.2453], ["In", 0.25, 0.25, 0.2453], ["Ga", 0.0, 0.5, 0.2453], ["In", 0.25, 0.75, 0.2453], ["Ga", 0.5, 0.0, 0.2453], ["In", 0.75, 0.25, 0.2453], ["Ga", 0.5, 0.5, 0.2453], ["In", 0.75, 0.75, 0.2453], ["P", 0.1144, 0.375, 0.2044], ["P", 0.3856, 0.125, 0.2044], ["P", 0.1144, 0.875, 0.2044], ["P", 0.3856, 0.625, 0.2044], ["P", 0.6144, 0.375, 0.2044], ["P", 0.8856, 0.125, 0.2044], ["P", 0.6144, 0.875, 0.2044], ["P", 0.8856, 0.625, 0.2044], ["Ga", 0.0, 0.25, 0.1635], ["In", 0.25, 0.0, 0.1635], ["Ga", 0.0, 0.75, 0.1635], ["In", 0.25, 0.5, 0.1635], ["Ga", 0.5, 0.25, 0.1635], ["In", 0.75, 0.0, 0.1635], ["Ga", 0.5, 0.75, 0.1635], ["In", 0.75, 0.5, 0.1635], ["P", 0.1144, 0.125, 0.1227], ["P", 0.3856, 0.375, 0.1227], ["P", 0.1144, 0.625, 0.1227], ["P", 0.3856, 0.875, 0.1227], ["P", 0.6144, 0.125, 0.1227], ["P", 0.8856, 0.375, 0.1227], ["P", 0.6144, 0.625, 0.1227], ["P", 0.8856, 0.875, 0.1227], ["Ga", 0.0018, 0.9979, 0.0803], ["In", 0.2516, 0.2442, 0.082], ["Ga", 0.0006, 0.5034, 0.0829], ["In", 0.2475, 0.7477, 0.0788], ["Ga", 0.5061, 0.996, 0.0821], ["In", 0.7513, 0.2481, 0.0809], ["Ga", 0.5004, 0.4992, 0.0823], ["In", 0.7543, 0.7496, 0.0798], ["P", 0.1147, 0.3791, 0.044], ["P", 0.3877, 0.112, 0.0409], ["P", 0.1096, 0.8705, 0.0328], ["P", 0.3898, 0.6186, 0.0386], ["P", 0.616, 0.38, 0.0411], ["P", 0.8796, 0.112, 0.0392], ["P", 0.6231, 0.8805, 0.0377], ["P", 0.896, 0.6252, 0.0382], ["Ga", 0.9704, 0.2735, 0.0086], ["In", 0.2856, 0.9623, 0.998], ["Ga", 0.9921, 0.7411, 0.9878], ["In", 0.2842, 0.4538, 0.0031], ["Ga", 0.5067, 0.2408, 0.0046], ["In", 0.7729, 0.9672, 0.9889], ["Ga", 0.5125, 0.7449, 0.0], ["In", 0.7425, 0.5171, 0.9993], ["O", 0.3297, 0.6894, 0.5645], ["O", 0.4673, 0.525, 0.7396], ["O", 0.519, 0.5368, 0.8166], ["Ca", 0.7741, 0.8375, 0.6414], ["Ca", 0.898, 0.5839, 0.5867], ["O", 0.5954, 0.0854, 0.434], ["Nb", 0.6307, 0.572, 0.6258], ["O", 0.8277, 0.908, 0.512], ["O", 0.0756, 0.6994, 0.5714], ["Ca", 0.3773, 0.2729, 0.8222], ["O", 0.5107, 0.4799, 0.5998], ["O", 0.769, 0.2344, 0.4626], ["O", 0.476, 0.1882, 0.6118], ["O", 0.0413, 0.101, 0.8796], ["O", 0.5102, 0.149, 0.8763], ["O", 0.2521, 0.1894, 0.7192], ["O", 0.63, 0.4739, 0.6704], ["Ca", 0.4806, 0.9834, 0.9274], ["Ca", 0.6185, 0.0667, 0.597], ["Nb", 0.2347, 0.4784, 0.8964], ["Ca", 0.4595, 0.9571, 0.8216], ["Nb", 0.1866, 0.5923, 0.5838], ["O", 0.7481, 0.7277, 0.4559], ["O", 0.6281, 0.3251, 0.8156], ["O", 0.4224, 0.3836, 0.5175], ["O", 0.0829, 0.4686, 0.8776], ["Ca", 0.3146, 0.8042, 0.5107], ["O", 0.8749, 0.366, 0.9032], ["Nb", 0.7312, 0.7863, 0.5368], ["Ca", 0.4744, 0.2943, 0.9214], ["Ca", 0.1024, 0.4799, 0.7675], ["Ca", 0.8778, 0.9851, 0.883], ["O", 0.9004, 0.9837, 0.6559], ["Nb", 0.882, 0.1432, 0.6555], ["O", 0.6307, 0.6613, 0.973], ["Nb", 0.7328, 0.7399, 0.9275], ["Nb", 0.7665, 0.3345, 0.5536], ["O", 0.6497, 0.6338, 0.8905], ["O", 0.6496, 0.8772, 0.9309], ["Nb", 0.2962, 0.4537, 0.4906], ["Nb", 0.4974, 0.9642, 0.6857], ["O", 0.2365, 0.3356, 0.7822], ["O", 0.9782, 0.262, 0.6854], ["Ca", 0.7759, 0.546, 0.7071], ["Nb", 0.5794, 0.4625, 0.7743], ["Ca", 0.9622, 0.7828, 0.4767], ["O", 0.0623, 0.4835, 0.6035], ["Ca", 0.7274, 0.6869, 0.8244], ["O", 0.9752, 0.2633, 0.7796], ["O", 0.2415, 0.9986, 0.9405], ["O", 0.0491, 0.263, 0.963], ["O", 0.6677, 0.4168, 0.5207], ["Ca", 0.3676, 0.7768, 0.6211], ["O", 0.0681, 0.6954, 0.9438], ["O", 0.5773, 0.7712, 0.5152], ["Ca", 0.7577, 0.0323, 0.4682], ["Ca", 0.2225, 0.0189, 0.8713], ["O", 0.0525, 0.1217, 0.5207], ["O", 0.208, 0.4761, 0.9486], ["O", 0.297, 0.6246, 0.8867], ["Ca", 0.6308, 0.1774, 0.7497], ["Nb", 0.8893, 0.2987, 0.735], ["O", 0.8904, 0.9237, 0.4305], ["O", 0.3304, 0.3559, 0.8804], ["O", 0.9471, 0.4559, 0.7249], ["O", 0.6059, 0.9303, 0.6477], ["O", 0.399, 0.3382, 0.6815], ["O", 0.3282, 0.775, 0.8024], ["O", 0.4034, 0.8351, 0.9718], ["Ca", 0.4925, 0.7168, 0.7663], ["Ca", 0.1155, 0.3988, 0.6604], ["O", 0.6706, 0.6608, 0.577], ["O", 0.7912, 0.159, 0.8665], ["O", 0.2549, 0.6112, 0.6339], ["O", 0.0819, 0.657, 0.8032], ["O", 0.8318, 0.5302, 0.848], ["Ca", 0.4639, 0.7021, 0.8597], ["O", 0.0772, 0.1193, 0.4383], ["O", 0.7597, 0.4261, 0.5978], ["Ca", 0.3821, 0.3317, 0.5818], ["O", 0.1142, 0.9238, 0.7851], ["O", 0.837, 0.7804, 0.8847], ["O", 0.915, 0.3611, 0.5344], ["O", 0.847, 0.3636, 0.9862], ["O", 0.3553, 0.9481, 0.6594], ["O", 0.5211, 0.6787, 0.6466], ["O", 0.788, 0.6385, 0.6457], ["Ca", 0.1613, 0.1232, 0.7742], ["O", 0.2258, 0.468, 0.5447], ["O", 0.6838, 0.5941, 0.7645], ["Nb", 0.1771, 0.0454, 0.4926], ["Ca", 0.4007, 0.5336, 0.6759], ["Ca", 0.5786, 0.2852, 0.6575], ["Ca", 0.9718, 0.2879, 0.4716], ["Ca", 0.9684, 0.2686, 0.8554], ["O", 0.2257, 0.4593, 0.7152], ["O", 0.3429, 0.611, 0.4838], ["O", 0.5192, 0.121, 0.6988], ["O", 0.3776, 0.3869, 0.44], ["O", 0.3024, 0.0942, 0.8183], ["O", 0.2682, 0.9846, 0.5313], ["O", 0.3998, 0.3377, 0.9789], ["O", 0.6197, 0.0841, 0.808], ["Nb", 0.7576, 0.4798, 0.8917], ["Ca", 0.5079, 0.5784, 0.5417], ["O", 0.5792, 0.1686, 0.9627], ["O", 0.953, 0.1778, 0.6074], ["O", 0.2192, 0.2878, 0.617], ["O", 0.401, 0.8685, 0.4391], ["O", 0.7485, 0.8929, 0.5801], ["Nb", 0.6424, 0.1935, 0.8466], ["Ca", 0.7699, 0.2301, 0.9402], ["O", 0.8094, 0.1599, 0.7165], ["O", 0.1517, 0.8841, 0.4721], ["O", 0.5801, 0.52, 0.4495], ["O", 0.9209, 0.4604, 0.4453], ["O", 0.1318, 0.8264, 0.8639], ["Ca", 0.3187, 0.1617, 0.6534], ["Ca", 0.9973, 0.4499, 0.9474], ["Ca", 0.5461, 0.7206, 0.4514], ["O", 0.8477, 0.8016, 0.9687], ["O", 0.7292, 0.3629, 0.7446], ["Ca", 0.0808, 0.2991, 0.5717], ["O", 0.5761, 0.7965, 0.8179], ["O", 0.73, 0.1698, 0.6395], ["O", 0.8187, 0.568, 0.9365], ["O", 0.7359, 0.1697, 0.5528], ["Ca", 0.5579, 0.3181, 0.4747], ["O", 0.391, 0.8864, 0.8805], ["Ca", 0.8984, 0.0418, 0.5598], ["Ca", 0.2516, 0.7912, 0.9229], ["Nb", 0.3249, 0.3299, 0.7318], ["O", 0.8562, 0.05, 0.9435], ["Ca", 0.0041, 0.6667, 0.8776], ["O", 0.6441, 0.3565, 0.8962], ["Ca", 0.0586, 0.0869, 0.9446], ["Nb", 0.1674, 0.7953, 0.811], ["O", 0.0943, 0.6585, 0.4374], ["O", 0.5097, 0.8731, 0.7289], ["Ca", 0.7702, 0.5361, 0.4745], ["O", 0.8457, 0.6708, 0.5264], ["O", 0.165, 0.3706, 0.4717], ["O", 0.4725, 0.3069, 0.762], ["O", 0.2899, 0.144, 0.4707]]}, "definitions": "The barrier for holes is the channel's valence edge less the insulator's, and that for electrons is the insulator's conduction edge less the channel's. By our own rule, the glass's valence edge passes over one filled level for every 20 anions, which in oxides usually puts it 0.2 to 0.7 eV under the highest, and with nitrogen can put it further. Its conduction edge passes over up to as many empty levels that are spread over fewer than ten atoms.", "run_times": ["r²SCAN and HSE06 on the channel's crystal in our DFT code (8 atoms): 85 s on 16 vCPUs (Intel Xeon).", "melt, quench and vibrations of the glass with PET-MAD, 6 runs (98 atoms): 1,419 to 2,240 s each on 4 vCPUs (AMD EPYC).", "r²SCAN relaxation of the glass in our DFT code, 6 runs (98 atoms): 132 to 799 s each on 16 vCPUs (AMD EPYC, Intel Xeon).", "levels of the glass in our DFT code, once with HSE06 and twice with dielectric-dependent PBE0, 6 runs (98 atoms): 258 to 812 s each on 16 vCPUs (AMD EPYC, Intel Xeon).", "melt and quench of the insulator on the channel with PET-MAD, 10 runs (232 atoms): 438 to 1,785 s each on 16 vCPUs (AMD EPYC, Intel Xeon).", "r²SCAN relaxation of the stack in our DFT code, 10 runs (232 atoms): 177 to 424 s each on 16 vCPUs (AMD EPYC, Intel Xeon)."]}